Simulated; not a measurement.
{"formula": "CsCrF4", "space_group": "P-62m", "property": "dielectric response", "method": {"name": "r²SCAN+U (U = 1 eV on Cr) finite displacements for the vibrations and the Born charges, by forces and Berry phases, and HSE06 perturbation theory for the electronic permittivity, at 0 K, in its magnetic order and averaged over that order's domains", "program": "dft", "known_error": "In our tests of this method on magnetic insulators in which HSE06 gave a value, most of them with a U, the electronic permittivity was typically 5% from the measured one (12 crystals, whose mean errors reached 10%), and the static one typically 7% (15, many measured at room temperature, whose mean errors reached 21%)."}, "notes": ["Perturbation theory here doesn't take r²SCAN with spin, so the electronic permittivity is HSE06's, on the same structure.", "The indices and the reflectance, at normal incidence, hold well below the gap and above the vibrations, and the polarisability is by Clausius and Mossotti's relation. A single permittivity is a mean over directions, and the single index and the reflectance follow from the mean electronic permittivity. The principal indices are listed lowest first, and the birefringence is their spread.", "Tensors have x along a and y in the plane of a and b, and a Born tensor is that of the atom at its site's listed position, with a row for each direction of the field. An element's sites are numbered in the structure's order.", "The listed frequencies are harmonic, at Γ and transverse, with each degenerate set given once. Stability away from Γ wasn't calculated.", "The static permittivity is for a cell that keeps its shape, so it leaves out any part from a piezoelectric strain.", "The remaining notes are on the crystal's structure and ground state.", "In our tests on five chlorides and bromides, the gap in r²SCAN with a U was up to 1.5 eV too narrow. We have tested no fluoride, whose gap may be several eV too narrow.", "r²SCAN+U can choose the wrong magnetic order, or give one to a crystal that really has none."], "caution": "The crystal's structure or ground state is in some doubt; see the notes after the results.", "values": {"static_permittivity": 6.13, "electronic_permittivity": 2.26, "ionic_permittivity": 3.87, "refractive_index": 1.5, "principal_refractive_indices": [1.499, 1.499, 1.512], "birefringence": 0.013, "reflectance_below_the_gap": 0.04, "electronic_polarisability_Å3_per_formula_unit": 7.31, "static_permittivity_tensor": [[5.99, 0, 0], [0, 5.99, 0], [0, 0, 6.42]], "electronic_permittivity_tensor": [[2.25, 0, 0], [0, 2.25, 0], [0, 0, 2.29]], "born_charges_e": [{"site": "Cs", "mean": 1.34, "tensor": [[1.59, 0, 0], [0, 1.11, 0], [0, 0, 1.33]]}, {"site": "Cr", "mean": 3.22, "tensor": [[3.16, 0, 0], [0, 3.07, 0], [0, 0, 3.43]]}, {"site": "F1", "mean": -1.21, "tensor": [[-0.57, 0, 0], [0, -0.57, 0], [0, 0, -2.48]]}, {"site": "F2", "mean": -1.18, "tensor": [[-0.73, 0, 0], [0, -2.17, 0], [0, 0, -0.64]]}, {"site": "F3", "mean": -1.09, "tensor": [[-1.47, 0.15, 0], [0.2, -0.98, 0], [0, 0, -0.82]]}], "infrared_active_frequencies_cm-1": [46, 72, 88, 125, 154, 182, 217, 232, 275, 283, 350, 506, 552, 561, 601], "permittivity_that_each_adds": [0.55, 0.76, 1.26, 0.01, 0.04, 0.04, 0.01, 0.0, 0.28, 0.16, 0.02, 0.3, 0.36, 0.01, 0.07], "other_optical_frequencies_cm-1": [47, 56, 65, 69, 87, 172, 177, 177, 182, 194, 216, 258, 271, 299, 328, 505, 506, 571, 618], "highest_polar_longitudinal_frequency_cm-1": 647}, "structure": {"cell": {"a": 9.609, "c": 3.881}, "sites": [["Cs", "3f", 0.4272, 0, 0], ["Cr", "3g", 0.7746, 0, 0.5], ["F", "3f", 0.7785, 0, 0], ["F", "3g", 0.1676, 0, 0.5], ["F", "6k", 0.1613, 0.7219, 0.5]], "relaxed_in": "r²SCAN+U (U = 1 eV on Cr)", "starting_structure": "a measured one from the Crystallography Open Database"}, "ground_state": {"method": "r²SCAN+U", "program": "dft", "energy_above_hull_meV_per_atom": 0, "magnetic_order": "antiferromagnetic"}, "notes_on_the_results": {"notes": ["Of the 3.87 that the ions add to the mean permittivity, 1.26 comes from the vibration at 88 cm⁻¹ (kinetic energy 65% Cs, 25% F and 11% Cr), 0.76 from that at 72 cm⁻¹ (49% Cs, 29% F and 22% Cr) and 0.55 from that at 46 cm⁻¹ (81% Cs and 10% F). The polar vibrations' mean frequency, weighted by what each adds and taken over inverse squares, is 81 cm⁻¹.", "The lowest optical vibration's kinetic energy is 81% Cs and 10% F, and the highest one's 66% F and 34% Cr.", "For comparison, the crystal was relaxed again and calculated wholly in PBEsol, with a U of 2.8 eV on Cr. Its volume there is 0.9% smaller. Its gap on the k-mesh is then 2.88 eV. That gives a mean electronic permittivity of 2.48 and a static one of 7.35, with the lowest vibration at 41 cm⁻¹. That relaxation, and any run in PBEsol with phonons or Berry phases, count in this record's times, but not in its values.", "The remaining notes are on the crystal's structure and ground state.", "In its magnetic order, a distortion shifts atoms by up to 0.01 Å, which is averaged out in the structure that is given."]}, "run_times": {"this_property": ["r²SCAN+U finite-difference Γ-point phonons with their ground state (36 atoms, 16 k-points, spin-polarised): 9.2 min on 16 vCPUs (AMD EPYC).", "r²SCAN+U single point with Berry-phase polarisation, 41 runs (36 atoms, 3×3×3 k-mesh, spin-polarised): 18 to 46 s each on 16 vCPUs, summing to 22 min.", "HSE06 single point (36 atoms, 6 k-points, spin-polarised): 59 s on 16 vCPUs (AMD EPYC).", "HSE06 DFPT permittivity and Born charges with their ground state (36 atoms, 6 k-points, spin-polarised): 15 min on 32 vCPUs (Intel Xeon).", "PBEsol+U single point (36 atoms, 16 k-points, spin-polarised): 29 s on 4 vCPUs (AMD EPYC).", "PBEsol+U single point (36 atoms, 72 k-points, spin-polarised): 28 s on 16 vCPUs (AMD EPYC).", "PBEsol+U relaxation (36 atoms, 16 k-points, spin-polarised, 5 steps): 22 s on 16 vCPUs (AMD EPYC).", "PBEsol+U single point with band energies, 2 runs (36 atoms, 72 k-points, spin-polarised): 51 s (bands at 36 k-points) and 53 s (bands at 29 k-points) on 16 vCPUs (AMD EPYC).", "PBEsol+U DFPT Γ-point phonons, permittivity and Born charges with their ground state (36 atoms, 36 k-points, further k-points of its own for the field's response, spin-polarised): 4.9 min on 16 vCPUs (AMD EPYC).", "Together these used 19 vCPU-hours."]}}